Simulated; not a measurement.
{"formula": "BaAu2Zn3", "space_group": "C2/m", "property": "electric field gradients and quadrupole couplings", "method": {"name": "r²SCAN", "program": "dft", "known_error": "These runs use's own PAW data, which differ from the ground state's."}, "notes": ["The gradients are for atoms at rest. Vzz is the tensor's principal value of largest size. A coupling is the size of eQVzz/h, for the isotope's tabulated quadrupole moment Q (Stone, IAEA, INDC(NDS)-0833, 2021). A site's number counts its element's sites in the structure's order.", "Spin–orbit coupling is left out, which can move the gradients at and beside Au. In our tests it moved some heavy elements' by next to nothing, and Bi's in Bi₂Se₃ by over half."], "caution": "Some of these results are doubtful; see the notes after them.", "structure": {"cell": {"a": 15.905, "b": 4.454, "c": 8.118, "beta": 114.8}, "sites": [["Ba", "4i", 0.1526, 0, 0.0844], ["Au", "4i", 0.1745, 0, 0.6364], ["Au", "4i", 0.4827, 0, 0.8136], ["Zn", "4i", 0.0092, 0, 0.3496], ["Zn", "4i", 0.3132, 0, 0.5458], ["Zn", "4i", 0.4085, 0, 0.3506]], "relaxed_in": "r²SCAN", "starting_structure": "a calculated one from the Alexandria database"}, "values": {"sites": {"Ba": {"Vzz_1e21_V_per_m2": -7.39, "asymmetry": 0.53, "isotope": "137Ba", "quadrupole_coupling_size_MHz": 42.2, "highest_NQR_line_MHz": 22.1}, "Au1": {"Vzz_1e21_V_per_m2": 23.5, "asymmetry": 0.14, "Vzz_axis": "at 82° to its shortest bond (to Zn)", "isotope": "197Au", "quadrupole_coupling_size_MHz": 311, "highest_NQR_line_MHz": 156}, "Au2": {"Vzz_1e21_V_per_m2": -16.4, "asymmetry": 0.92, "Vzz_axis": "along c (towards a neighbouring Au)", "isotope": "197Au", "quadrupole_coupling_size_MHz": 216, "highest_NQR_line_MHz": 122}, "Zn1": {"Vzz_1e21_V_per_m2": 3.21, "asymmetry": 0.58, "isotope": "67Zn", "quadrupole_coupling_size_MHz": 9.47, "highest_NQR_line_MHz": 2.68}, "Zn2": {"Vzz_1e21_V_per_m2": -4.0, "asymmetry": 0.44, "isotope": "67Zn", "quadrupole_coupling_size_MHz": 11.8, "highest_NQR_line_MHz": 3.42}, "Zn3": {"Vzz_1e21_V_per_m2": 7.14, "asymmetry": 0.05, "isotope": "67Zn", "quadrupole_coupling_size_MHz": 21.1, "highest_NQR_line_MHz": 6.32}}}, "ground_state": {"method": "r²SCAN", "program": "dft", "energy_above_hull_meV_per_atom": 48, "magnetic_order": "none"}, "notes_on_the_results": {"notes": ["By Löwdin's projections in the DFT code, Au1's d orbitals hold 9.75 electrons, and dxy + dx²−y² − (dxz + dyz)/2 − dz² is −0.03, with z along the axis of Vzz; Au2's d orbitals hold 9.74 electrons, and dxy + dx²−y² − (dxz + dyz)/2 − dz² is −0.01, with z along the axis of Vzz. These counts move charge from anions to cations, so they compare only between sites with like neighbours, and to about 0.03 electron. A positive imbalance makes Vzz more positive, but uneven p orbitals, which aren't counted, often outweigh it.", "The gradient at Au1 and Au2 is less sure than the known error says. Those of linear gold(I) were 11 to 38% too small, and those of square-planar gold(III) up to 1.9 mm/s off, most of all where the measured one is near zero.", "At Ba, Zn1, Zn2 and Zn3, a coarser mesh of k-points may change the gradient by up to a quarter, or by 0.04 × 10²¹ V/m² where it is small.", "Where the asymmetry is near 1, Vzz's sign and axis say little.", "The remaining notes are on the crystal's structure and ground state.", "The crystal lies 48 meV per atom above another structure of this formula, one from our own calculations in space group Cmcm."]}, "run_times": {"this_property": ["r²SCAN single point with electric field gradients (12 atoms, 768 k-points): 28 s on 16 vCPUs (Intel Xeon).", "r²SCAN single point with electric field gradients on a coarser k-mesh as a check (12 atoms, 384 k-points): 2.0 min on 4 vCPUs (Intel Xeon).", "r²SCAN single point (12 atoms, 384 k-points): 27 s on 16 vCPUs (AMD EPYC).", "Together these used 23 vCPU-minutes."]}}